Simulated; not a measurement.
{"material": "amorphous SiO₂/largely crystalline HfO₂ with an oxide layer of 75% Pb and 25% Sc", "family": "dipole layers between amorphous silica and largely crystalline hafnia", "design": {"dopant": "Sc", "codopant": "Pb", "share": 75}, "added_cations_1e14_per_cm2": {"Pb": 5.44, "Sc": 1.81}, "method": "Learned potentials made this structure. NEP89 quenched the two films, and PET-MAD relaxed them, and then, with every mass set to 25 u, melted the middle of the stack at 5000 K, held it at 3200 K for 4.5 ps, cooled it to 1400 K in 9 ps and then to 100 K, and relaxed it. r²SCAN at 500 eV (PAW, Γ point, dipole correction) then relaxed it for up to 12 steps, towards 0.12 eV/Å. Atoms tagged 0 stayed where the potentials put them, and those tagged 2 moved as one body. The undoped stacks' and crystalline oxides' values were calculated beforehand in the DFT code, with the same PAW files. A threshold shift is the vacuum step of a blank, which is the same stack with a layer of HfO₂, less this stack's.", "check_against_measurements": "This method missed its check: for six elements, differences between mean shifts were 0.32 V off, where 0.25 was allowed and predicting no change gives 0.44. That supports a large change's direction, and not its size. The other quantities are unchecked. No measured shift was compared for Pb. Measured with Sc alone, in other stacks: −0.05 V for a whole film of its oxide, with fixed charge taken out (Adachi et al., ECS Transactions 11(4), 157, 2007).", "limits": "There is no silicon channel, gate metal or fixed charge, and the layer was put at the interface by hand. The potentials have no explicit long-range electrostatics. PET-MAD's energies favour large dipoles more than r²SCAN's do, so it probably exaggerates differences between layers. The slab's free faces can set its gap. The melt's height is fixed by an assumed volume for each oxide, which the added thickness mostly repeats.", "note": "This is one small glass. Its step scatters from glass to glass by 0.6 to 1.2 V, depending on the layer, so only the mean of many is a prediction. A state's shares are as the DFT code divides it among the atoms, and another division would give other shares.", "zero_of_the_shifts": "The blank only adds HfO₂ to HfO₂, which should shift nothing, yet its vacuum step lies 0.26 ± 0.05 V from that of the stack with no layer, for an unknown cause. So the zero of these shifts is unsure by about that much, and those from the blank were mostly more negative than the measured ones.", "threshold_shift_of_all_cells_V": {"mean": -0.781, "standard_error": 0.069, "cells": 127, "mean_from_the_stack_with_no_layer": -0.507}, "r2SCAN": {"vacuum_step_hafnia_less_silica_eV": -1.747, "slab_gap_eV": 3.617, "highest_filled_state_shares": {"Si": 0.03, "O": 0.76, "Hf": 0.01, "Pb": 0.2, "Sc": 0.0}, "lowest_empty_state_shares": {"Si": 0.02, "O": 0.42, "Hf": 0.06, "Pb": 0.47, "Sc": 0.03}, "threshold_shift_V": -0.032, "largest_force_left_eV_per_angstrom": 0.087, "dopants": {"Pb": {"effective_coordination_number": 3.11, "oxygen_bond_angstrom": 2.346, "share_of_its_oxygens_on_Si": 0.57, "share_of_its_oxygens_on_Hf": 0.5}, "Sc": {"effective_coordination_number": 4.68, "oxygen_bond_angstrom": 2.025, "share_of_its_oxygens_on_Si": 0.12, "share_of_its_oxygens_on_Hf": 0.88}}, "Si_O_Si_bridges": 42, "oxygens_on_one_Si": 12, "O_O_bonds": 0}, "structure_from_the_learned_potentials": {"cell_angstrom": [10.5, 10.5, 30.0], "elements": "Si O O Si O O O O O O O O O O Si O O O O Si O Si O Si O O O Si O O Si O Si Si O O O O O Si O O Si Si Si Si Si O O O O O O Si Si O O O Si Si Si Si O O O O O O Si Si O O O O O Hf O O Hf Hf O O O Hf Hf O Hf O Hf O O Hf O O O O O O O O O O Hf Hf O Hf O Hf Hf Hf O O Hf O O O O O O O O Hf O O O O O O Hf O O Hf O Hf Hf O Hf O Hf Hf Hf O O O O Pb O O Pb Sc O Sc Pb O Pb O O O O Pb Pb", "tags": "01100000110010110111111101010010011001101110101111100110110000110000011012222112121222122211122222122121112111112111221112112121122211112221212211111111111111111", "positions_angstrom": [[5.218, 5.362, 8.265], [1.542, 4.171, 10.206], [7.839, 3.96, 9.443], [4.324, 3.213, 6.376], [1.137, 1.319, 6.192], [6.629, 0.207, 6.394], [0.399, 10.289, 8.346], [4.559, 6.758, 7.706], [0.344, 3.528, 12.393], [1.843, 1.368, 13.118], [2.836, 3.386, 5.734], [2.194, 7.564, 6.922], [0.749, 8.538, 10.417], [7.838, 1.337, 8.511], [1.036, 2.795, 9.485], [7.934, 6.621, 9.401], [4.456, 1.588, 6.504], [8.791, 9.124, 9.645], [6.799, 5.492, 12.118], [8.076, 1.348, 12.442], [5.231, 5.392, 9.881], [4.896, 9.407, 9.484], [5.021, 9.685, 11.084], [5.577, 2.859, 13.278], [0.028, 6.51, 5.773], [4.589, 1.537, 13.488], [10.154, 7.907, 7.927], [7.553, 8.097, 9.857], [5.563, 3.87, 5.5], [4.366, 4.037, 7.798], [0.604, 1.906, 12.237], [4.326, 9.26, 6.553], [7.028, 4.199, 6.202], [8.786, 5.277, 9.271], [9.777, 5.317, 10.573], [3.38, 8.829, 8.918], [7.637, 2.713, 6.41], [7.152, 8.162, 11.436], [2.872, 2.227, 15.348], [1.472, 2.885, 6.47], [4.229, 5.886, 12.378], [9.697, 1.213, 12.772], [6.216, 9.26, 12.191], [0.607, 7.782, 6.603], [0.597, 4.81, 11.362], [0.201, 0.11, 6.724], [8.939, 7.698, 16.13], [5.31, 3.979, 14.401], [1.22, 8.452, 13.786], [7.151, 2.335, 13.347], [6.154, 8.439, 9.103], [1.792, 2.91, 8.062], [9.182, 0.542, 6.413], [5.367, 5.071, 11.488], [8.418, 2.454, 9.503], [9.522, 5.233, 7.823], [5.186, 3.448, 11.791], [1.11, 1.661, 10.686], [10.381, 8.952, 9.159], [7.81, 1.194, 6.91], [5.103, 0.162, 6.946], [3.623, 8.076, 7.492], [9.968, 2.696, 9.109], [8.093, 1.879, 10.942], [5.194, 0.178, 8.554], [0.514, 9.245, 5.889], [6.644, 5.122, 7.497], [0.252, 3.848, 5.997], [9.777, 5.136, 6.236], [3.113, 1.187, 14.133], [1.233, 5.986, 12.246], [8.309, 4.967, 5.514], [1.732, 6.259, 15.629], [5.47, 8.437, 22.676], [5.471, 5.718, 22.491], [1.973, 6.972, 24.073], [1.972, 5.718, 22.491], [1.927, 9.436, 18.95], [9.1, 5.726, 20.382], [5.468, 1.717, 24.064], [5.519, 9.883, 18.656], [3.718, 0.424, 24.429], [3.522, 8.538, 16.844], [7.219, 9.554, 22.962], [0.22, 4.309, 22.979], [1.967, 3.192, 22.682], [1.714, 8.797, 15.678], [7.216, 2.864, 24.499], [8.967, 1.717, 24.067], [8.969, 3.195, 22.686], [3.689, 4.564, 20.882], [3.669, 3.187, 19.281], [2.123, 1.831, 18.615], [7.219, 8.118, 24.495], [1.963, 0.468, 22.478], [8.974, 5.723, 22.497], [8.966, 0.47, 22.478], [1.972, 8.439, 22.675], [0.259, 7.104, 20.752], [0.217, 2.863, 24.5], [5.468, 0.466, 22.477], [5.206, 4.549, 18.805], [3.719, 4.307, 22.971], [1.947, 0.524, 20.294], [0.282, 4.498, 20.871], [3.889, 8.61, 18.857], [3.721, 8.12, 24.494], [0.079, 8.43, 19.157], [5.337, 5.808, 20.325], [1.863, 5.89, 20.33], [1.07, 6.707, 18.508], [5.123, 1.952, 18.646], [5.47, 6.97, 24.074], [7.181, 9.782, 20.782], [9.278, 4.531, 18.805], [3.501, 7.018, 20.055], [7.216, 0.422, 24.434], [3.723, 5.675, 24.446], [8.7, 8.099, 14.605], [9.037, 9.93, 18.811], [3.224, 10.137, 14.628], [3.72, 9.555, 22.958], [7.202, 5.003, 20.774], [3.647, 1.799, 20.724], [7.221, 5.675, 24.452], [0.096, 1.711, 20.206], [8.971, 8.441, 22.684], [0.985, 0.038, 16.136], [8.92, 0.618, 20.419], [5.47, 3.191, 22.68], [0.228, 5.676, 24.454], [1.966, 1.717, 24.066], [0.216, 9.774, 20.836], [5.465, 0.719, 20.254], [7.274, 8.736, 18.823], [10.383, 8.21, 16.828], [0.221, 9.557, 22.96], [0.215, 0.422, 24.435], [8.973, 6.974, 24.08], [0.458, 5.576, 16.927], [7.219, 4.309, 22.976], [3.799, 9.802, 20.671], [3.717, 2.864, 24.495], [0.224, 8.12, 24.493], [7.344, 1.805, 20.055], [6.277, 6.128, 14.115], [5.539, 8.644, 13.501], [7.624, 8.269, 16.931], [9.786, 7.852, 12.724], [1.495, 1.798, 16.651], [2.066, 4.441, 18.872], [0.366, 3.344, 19.093], [2.748, 4.843, 13.94], [0.438, 3.509, 16.944], [5.276, 9.699, 15.499], [9.15, 6.07, 16.268], [8.689, 7.387, 19.35], [5.791, 7.414, 19.225], [7.294, 10.433, 12.54], [2.502, 8.005, 11.849], [7.008, 3.253, 18.205]]}, "structure_after_r2SCAN": {"cell_angstrom": [10.5, 10.5, 30.0], "elements": "Si O O Si O O O O O O O O O O Si O O O O Si O Si O Si O O O Si O O Si O Si Si O O O O O Si O O Si Si Si Si Si O O O O O O Si Si O O O Si Si Si Si O O O O O O Si Si O O O O O Hf O O Hf Hf O O O Hf Hf O Hf O Hf O O Hf O O O O O O O O O O Hf Hf O Hf O Hf Hf Hf O O Hf O O O O O O O O Hf O O O O O O Hf O O Hf O Hf Hf O Hf O Hf Hf Hf O O O O Pb O O Pb Sc O Sc Pb O Pb O O O O Pb Pb", "tags": "01100000110010110111111101010010011001101110101111100110110000110000011012222112121222122211122222122121112111112111221112112121122211112221212211111111111111111", "positions_angstrom": [[5.218, 5.362, 8.265], [1.532, 4.184, 10.169], [7.83, 3.98, 9.433], [4.324, 3.213, 6.376], [1.137, 1.319, 6.192], [6.629, 0.207, 6.394], [0.399, 10.289, 8.346], [4.559, 6.758, 7.706], [0.246, 3.581, 12.324], [1.865, 1.622, 13.105], [2.836, 3.386, 5.734], [2.194, 7.564, 6.922], [0.715, 8.542, 10.439], [7.838, 1.337, 8.511], [1.022, 2.806, 9.464], [7.91, 6.644, 9.374], [4.456, 1.588, 6.504], [8.792, 9.134, 9.63], [6.843, 5.56, 12.102], [8.11, 1.377, 12.423], [5.24, 5.411, 9.882], [4.891, 9.414, 9.474], [5.008, 9.712, 11.063], [5.673, 2.916, 13.29], [0.028, 6.51, 5.773], [4.664, 1.602, 13.447], [10.154, 7.907, 7.927], [7.541, 8.12, 9.83], [5.563, 3.87, 5.5], [4.366, 4.037, 7.798], [0.581, 1.974, 12.202], [4.326, 9.26, 6.553], [7.028, 4.199, 6.202], [8.764, 5.302, 9.251], [9.783, 5.381, 10.526], [3.38, 8.829, 8.918], [7.637, 2.713, 6.41], [7.151, 8.203, 11.408], [2.984, 2.253, 15.326], [1.472, 2.885, 6.47], [4.28, 5.92, 12.403], [9.725, 1.22, 12.759], [6.218, 9.307, 12.153], [0.607, 7.782, 6.603], [0.586, 4.837, 11.305], [0.201, 0.11, 6.724], [8.808, 8.071, 15.683], [5.472, 3.996, 14.462], [1.191, 8.604, 13.469], [7.237, 2.376, 13.36], [6.141, 8.449, 9.083], [1.792, 2.91, 8.062], [9.182, 0.542, 6.413], [5.414, 5.12, 11.491], [8.419, 2.477, 9.479], [9.522, 5.233, 7.823], [5.263, 3.506, 11.815], [1.092, 1.68, 10.667], [10.381, 8.952, 9.159], [7.81, 1.194, 6.91], [5.103, 0.162, 6.946], [3.623, 8.076, 7.492], [9.963, 2.717, 9.064], [8.152, 1.939, 10.939], [5.194, 0.178, 8.554], [0.514, 9.245, 5.889], [6.644, 5.122, 7.497], [0.252, 3.848, 5.997], [9.777, 5.136, 6.236], [3.163, 1.296, 14.039], [1.298, 5.98, 12.174], [8.309, 4.967, 5.514], [1.587, 6.553, 15.32], [5.294, 8.657, 22.217], [5.295, 5.938, 22.032], [1.797, 7.193, 23.614], [1.796, 5.939, 22.032], [1.773, 9.676, 18.546], [8.94, 5.968, 19.925], [5.292, 1.937, 23.606], [5.338, 10.095, 18.256], [3.542, 0.644, 23.97], [3.433, 8.663, 16.533], [7.043, 9.775, 22.503], [0.044, 4.53, 22.52], [1.791, 3.412, 22.224], [1.665, 8.949, 15.357], [7.041, 3.085, 24.04], [8.791, 1.938, 23.608], [8.794, 3.416, 22.227], [3.537, 4.741, 20.415], [3.475, 3.401, 18.792], [1.897, 2.074, 18.183], [7.043, 8.339, 24.036], [1.787, 0.689, 22.019], [8.798, 5.944, 22.039], [8.791, 0.69, 22.02], [1.796, 8.66, 22.216], [0.084, 7.312, 20.318], [0.042, 3.084, 24.042], [5.292, 0.687, 22.018], [5.0, 4.782, 18.292], [3.544, 4.527, 22.513], [1.757, 0.759, 19.844], [0.091, 4.698, 20.406], [3.734, 8.793, 18.514], [3.545, 8.341, 24.035], [-0.075, 8.66, 18.734], [5.176, 5.991, 19.86], [1.698, 6.106, 19.881], [1.009, 6.993, 18.096], [4.951, 2.169, 18.16], [5.295, 7.191, 23.615], [7.01, 10.01, 20.341], [9.324, 5.026, 18.201], [3.367, 7.215, 19.726], [7.041, 0.643, 23.975], [3.547, 5.896, 23.987], [8.733, 8.74, 14.252], [8.854, 10.165, 18.363], [3.182, 10.209, 14.376], [3.545, 9.776, 22.499], [7.05, 5.191, 20.284], [3.478, 2.019, 20.24], [7.045, 5.896, 23.993], [-0.109, 1.959, 19.728], [8.795, 8.662, 22.225], [0.891, 0.183, 15.795], [8.738, 0.855, 19.961], [5.294, 3.412, 22.221], [0.052, 5.897, 23.996], [1.791, 1.937, 23.607], [0.029, 10.018, 20.391], [5.298, 0.95, 19.81], [7.11, 8.967, 18.408], [10.211, 8.408, 16.534], [0.046, 9.778, 22.501], [0.039, 0.643, 23.976], [8.797, 7.194, 23.621], [0.198, 5.866, 16.547], [7.044, 4.53, 22.518], [3.625, 10.029, 20.265], [3.542, 3.085, 24.036], [0.049, 8.34, 24.035], [7.155, 2.023, 19.572], [6.274, 6.161, 14.107], [5.534, 8.696, 13.456], [7.449, 8.495, 16.506], [9.757, 7.783, 12.541], [1.294, 1.992, 16.219], [1.896, 4.675, 18.424], [0.204, 3.585, 18.596], [2.666, 5.012, 13.888], [0.327, 3.796, 16.436], [5.264, 9.896, 15.317], [8.999, 6.426, 15.598], [8.506, 7.648, 18.966], [5.636, 7.618, 18.808], [7.251, 10.515, 12.451], [2.555, 8.053, 11.729], [6.702, 3.437, 17.607]]}, "run_times": ["melt and quench of 2 cells with the learned potential PET-MAD, 64 runs (161 atoms): 2,574 to 8,389 s each on 4 vCPUs (AMD EPYC, Intel Xeon).", "r²SCAN relaxation, 128 runs (161 atoms): 114 to 1,259 s each on 16 vCPUs (AMD EPYC, Intel Xeon).", "HSE06 single point, 4 runs (161 atoms): 429 to 962 s each on 16 vCPUs (AMD EPYC, Intel Xeon)."]}